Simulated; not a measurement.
{"formula": "BaPt2GaSn", "space_group": "P4/nmm", "property": "Mössbauer parameters", "of": {"nucleus": "119Sn"}, "method": {"name": "r²SCAN", "program": "dft", "known_error": "In our tests its isomer shifts missed 27 measured ones by 0.12 mm/s on average, and its splittings were typically a quarter off, and too large for tin(II)."}, "notes": ["The parameters are for atoms at rest. Velocities are for the γ ray of 23.87 keV. The splitting has the sign of eQVzz, for the excited level's tabulated quadrupole moment Q of −132 mb (Stone, IAEA, INDC(NDS)-0833, 2021).", "The isomer shift is against CaSnO₃ or SnO₂, from the density at the nucleus by a straight line that is fitted to the measured shifts of 27 sites. How well it ranks similar crystals hasn't been tested.", "Spin–orbit coupling is left out, which can move the gradients at and beside Pt and Sn. In our tests it moved some heavy elements' by next to nothing, and Bi's in Bi₂Se₃ by over half."], "structure": {"origin_choice": 2, "cell": {"a": 4.675, "c": 10.451}, "sites": [["Ba", "2c", 0.25, 0.25, 0.2562], ["Pt", "2a", 0.75, 0.25, 0], ["Pt", "2c", 0.25, 0.25, 0.6077], ["Ga", "2b", 0.75, 0.25, 0.5], ["Sn", "2c", 0.25, 0.25, 0.8729]], "relaxed_in": "r²SCAN", "starting_structure": "a guess, made by putting other elements into a known structure and scaling its cell"}, "values": {"sites": {"Sn": {"isomer_shift_mm_per_s": 1.8, "quadrupole_splitting_mm_per_s": -0.01, "Vzz_1e21_V_per_m2": 0.168, "asymmetry": 0, "Vzz_axis": "along c (towards a neighbouring Pt)"}}}, "ground_state": {"method": "r²SCAN", "program": "dft", "energy_above_hull_meV_per_atom": 55, "magnetic_order": "none"}, "notes_on_the_results": {"notes": ["By Löwdin's projections, Sn's valence shell holds 1.40 s and 2.69 p electrons, of which the p orbital along the axis of Vzz holds 0.90 electrons, and the two across it 0.89 each on average. These counts move charge from anions to cations, so they compare only between sites with like neighbours, and to about 0.03 electron. In our tests an imbalance of under 0.2 electron followed the gradient poorly. In a few test crystals an s electron was worth about +3.6 mm/s of shift, and a p electron −0.4."]}, "run_times": {"this_property": ["r²SCAN single point with electric field gradients (10 atoms, 1,690 k-points): 22 s on 16 vCPUs (AMD EPYC).", "r²SCAN single point with electric field gradients (10 atoms, 784 k-points): 33 s on 4 vCPUs (AMD EPYC).", "r²SCAN single point (10 atoms, 384 k-points): 28 s on 4 vCPUs (AMD EPYC).", "Together these used 9.9 vCPU-minutes."]}}